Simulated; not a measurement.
{"formula": "BaYbCo4O7", "space_group": "Cc", "property": "electric field gradients and quadrupole couplings", "method": {"name": "r²SCAN+U (U = 2.3 eV on Co)", "program": "dft", "known_error": "In our tests on 74 crystals, none a known magnet or with a U, 83 quadrupole couplings lay typically 10% from the measured ones, but small ones can be far off, and in four salts with nearly degenerate d orbitals Fe's Mössbauer splittings were mostly 1.6 to 3 times too large."}, "notes": ["The gradients are for atoms at rest. Vzz is the tensor's principal value of largest size. A coupling is the size of eQVzz/h, for the isotope's tabulated quadrupole moment Q (Stone, IAEA, INDC(NDS)-0833, 2021). A site's number counts its element's sites in the structure's order.", "Spin–orbit coupling is left out, which can move the gradients at and beside Yb. In our tests it moved some heavy elements' by next to nothing, and Bi's in Bi₂Se₃ by over half.", "The gradients are those of the magnetic state, whose order, uneven filling of the orbitals or slight distortion can give a site a gradient or an asymmetry that the structure's symmetry forbids. Where it makes a site's atoms differ, the largest is given. An NQR line leaves out the hyperfine field of that order, which would split it.", "The remaining notes are on the crystal's structure and ground state.", "r²SCAN binds trivalent Yb too weakly, by about 0.6 eV for each Yb atom beyond its usual error, and divalent YbCl₂ by 0.4, in our tests against measurement. It also puts Yb's filled 4f levels too high, which narrows the gap of a compound of divalent Yb or closes it.", "Beside the open 4f shell of trivalent Ce, Eu or Yb, the gap in r²SCAN+U usually opens at the 4f levels, and was 4 to 8 times too narrow in our tests on five oxides.", "r²SCAN+U can choose the wrong magnetic order, or give one to a crystal that really has none.", "With a U, an order of the d orbitals can distort a crystal far more than it really does."], "caution": "Some of these results are doubtful; see the notes after them.", "values": {"sites": {"Ba": {"Vzz_1e21_V_per_m2": -4.2, "asymmetry": 0.86, "isotope": "137Ba", "quadrupole_coupling_size_MHz": 24.0, "highest_NQR_line_MHz": 13.4}, "Yb": {"Vzz_1e21_V_per_m2": null}, "Co1": {"Vzz_1e21_V_per_m2": 1.84, "asymmetry": 0.38, "Vzz_axis": "at 50° to its shortest bond (to O)", "isotope": "59Co", "quadrupole_coupling_size_MHz": 18.7, "highest_NQR_line_MHz": 3.96}, "Co2": {"Vzz_1e21_V_per_m2": 14.4, "asymmetry": 0.51, "Vzz_axis": "at 46° to its shortest bond (to O)", "isotope": "59Co", "quadrupole_coupling_size_MHz": 146, "highest_NQR_line_MHz": 30.5}, "Co3": {"Vzz_1e21_V_per_m2": 5.52, "asymmetry": 0.25, "Vzz_axis": "at 62° to its shortest bond (to O)", "isotope": "59Co", "quadrupole_coupling_size_MHz": 56.0, "highest_NQR_line_MHz": 11.9}, "Co4": {"Vzz_1e21_V_per_m2": 1.76, "asymmetry": 0.3, "Vzz_axis": "at 32° to its shortest bond (to O)", "isotope": "59Co", "quadrupole_coupling_size_MHz": 17.9, "highest_NQR_line_MHz": 3.8}, "O1": {"Vzz_1e21_V_per_m2": -1.83, "asymmetry": 0.8, "isotope": "17O", "quadrupole_coupling_size_MHz": 1.13, "highest_NQR_line_MHz": 0.309}, "O2": {"Vzz_1e21_V_per_m2": -3.4, "asymmetry": 0.92, "isotope": "17O", "quadrupole_coupling_size_MHz": 2.1, "highest_NQR_line_MHz": 0.563}, "O3": {"Vzz_1e21_V_per_m2": -2.4, "asymmetry": 0.69, "isotope": "17O", "quadrupole_coupling_size_MHz": 1.49, "highest_NQR_line_MHz": 0.415}, "O4": {"Vzz_1e21_V_per_m2": 2.58, "asymmetry": 0.45, "isotope": "17O", "quadrupole_coupling_size_MHz": 1.6, "highest_NQR_line_MHz": 0.463}, "O5": {"Vzz_1e21_V_per_m2": 3.16, "asymmetry": 0.7, "isotope": "17O", "quadrupole_coupling_size_MHz": 1.95, "highest_NQR_line_MHz": 0.543}, "O6": {"Vzz_1e21_V_per_m2": 2.88, "asymmetry": 0.73, "isotope": "17O", "quadrupole_coupling_size_MHz": 1.78, "highest_NQR_line_MHz": 0.493}, "O7": {"Vzz_1e21_V_per_m2": -3.21, "asymmetry": 0.64, "isotope": "17O", "quadrupole_coupling_size_MHz": 1.99, "highest_NQR_line_MHz": 0.558}}}, "structure": {"cell": {"a": 6.271, "b": 10.84, "c": 10.271, "beta": 90.37}, "sites": [["Ba", "4a", 0, 0.1669, 0], ["Yb", "4a", 0.0065, 0.1668, 0.379], ["Co", "4a", 0.008, 0.4949, 0.4403], ["Co", "4a", 0.2605, 0.0922, 0.6856], ["Co", "4a", 0.2736, 0.4201, 0.1893], ["Co", "4a", 0.4896, 0.1708, 0.187], ["O", "4a", 0.0045, 0.4969, 0.2475], ["O", "4a", 0.0394, 0.0049, 0.7563], ["O", "4a", 0.2662, 0.2613, 0.2737], ["O", "4a", 0.273, 0.2601, 0.7331], ["O", "4a", 0.2819, 0.1034, 0.5067], ["O", "4a", 0.2852, 0.4445, 0.0005], ["O", "4a", 0.4342, 0.1701, 0.0005]], "relaxed_in": "r²SCAN+U (U = 2.3 eV on Co)", "starting_structure": "a measured one from the Crystallography Open Database"}, "ground_state": {"method": "r²SCAN+U", "program": "dft", "energy_above_hull_meV_per_atom": 0, "magnetic_order": "ferrimagnetic"}, "notes_on_the_results": {"notes": ["In 10²¹ V/m², Vzz comes out as −3.53 (asymmetry 0.84) at Yb. That isn't given as a value, since the f shell may be partly filled, and this calculation can't be relied on for which of its orbitals are filled.", "Where the asymmetry is near 1, Vzz's sign and axis say little.", "The remaining notes are on the crystal's structure and ground state.", "The crystal's relaxation began in space group P31c with 26 atoms in the primitive cell, and didn't keep that symmetry.", "One structure of this formula that might lie lower, BaYbCo₄O₇ (from the Materials Project, space group Pna2_1, with 52 atoms in its primitive cell), went uncalculated, so the energy above the hull may be too low.", "The electrons with a U may settle in several states, and this is the lowest that a search found in this cell."]}, "run_times": {"this_property": ["r²SCAN+U single point with electric field gradients (26 atoms, 120 k-points, spin-polarised): 8.1 min on 16 vCPUs (AMD EPYC).", "r²SCAN+U single point, with its SCF unconverged (26 atoms, 120 k-points, spin-polarised): 11 min on 16 vCPUs (AMD EPYC).", "r²SCAN+U single point (26 atoms, 120 k-points, spin-polarised): 22 min on 16 vCPUs (AMD EPYC).", "Together these used 11 vCPU-hours."]}}